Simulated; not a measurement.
{"formula": "Rb3(B12H12)I", "space_group": "R-3m", "property": "dielectric response", "method": {"name": "r²SCAN perturbation theory, at 0 K", "program": "dft", "known_error": "In our tests against measurements, in r²SCAN, electronic permittivities of main-group and closed-shell compounds were typically 4% too high (65 crystals), and static ones under 20 were 4% off (85, mostly measured at room temperature)."}, "notes": ["Harmonic stretches of bonds to H lie several per cent above the real ones.", "The indices and the reflectance, at normal incidence, hold well below the gap and above the vibrations, and the polarisability is by Clausius and Mossotti's relation. A single permittivity is a mean over directions, and the single index and the reflectance follow from the mean electronic permittivity. The principal indices are listed lowest first, and the birefringence is their spread.", "Tensors have x along a and y in the plane of a and b, and a Born tensor is that of the atom at its site's listed position, with a row for each direction of the field. An element's sites are numbered in the structure's order.", "The listed frequencies are harmonic, at Γ and transverse, with each degenerate set given once. Stability away from Γ wasn't calculated.", "The values leave out spin–orbit coupling.", "The remaining notes are on the crystal's structure and ground state.", "The gap in r²SCAN is typically 20 to 30% too narrow, by our tests.", "With spin–orbit coupling a gap in r²SCAN is usually too narrow, so it needn't be nearer the real one than the gap without."], "structure": {"cell": {"a": 10.404, "c": 11.502}, "sites": [["Rb", "9d", 0.5, 0, 0.5], ["B", "18h", 0.0568, 0.9432, 0.3832], ["B", "18h", 0.0921, 0.9079, 0.5277], ["H", "18h", 0.0972, 0.9028, 0.3006], ["H", "18h", 0.1574, 0.8426, 0.5482], ["I", "3a", 0, 0, 0]], "relaxed_in": "r²SCAN", "starting_structure": "a calculated one from the Materials Project"}, "values": {"static_permittivity": 6.9, "electronic_permittivity": 2.89, "ionic_permittivity": 4.01, "refractive_index": 1.7, "principal_refractive_indices": [1.696, 1.7, 1.7], "birefringence": 0.005, "reflectance_below_the_gap": 0.067, "electronic_polarisability_Å3_per_formula_unit": 33.1, "static_permittivity_tensor": [[7.01, 0, 0], [0, 7.01, 0], [0, 0, 6.67]], "electronic_permittivity_tensor": [[2.89, 0, 0], [0, 2.89, 0], [0, 0, 2.87]], "born_charges_e": [{"site": "Rb", "mean": 1.29, "tensor": [[1.25, 0, 0], [0, 1.33, 0.14], [0, 0.15, 1.28]]}, {"site": "B1", "mean": 0.05, "tensor": [[0.02, -0.08, -0.18], [-0.08, -0.08, 0.1], [-0.21, 0.12, 0.2]]}, {"site": "B2", "mean": 0.07, "tensor": [[0.27, -0.21, 0.08], [-0.21, 0.03, -0.04], [0.06, -0.04, -0.1]]}, {"site": "H1", "mean": -0.27, "tensor": [[-0.21, 0.04, 0.19], [0.04, -0.16, -0.11], [0.19, -0.11, -0.43]]}, {"site": "H2", "mean": -0.3, "tensor": [[-0.5, 0.21, -0.08], [0.21, -0.26, 0.05], [-0.07, 0.04, -0.14]]}, {"site": "I", "mean": -1.15, "tensor": [[-1.2, 0, 0], [0, -1.2, 0], [0, 0, -1.03]]}], "infrared_active_frequencies_cm-1": [37, 46, 47, 67, 70, 101, 105, 543, 551, 722, 728, 758, 770, 771, 777, 874, 893, 949, 971, 1073, 1093, 2526, 2537, 2566, 2574], "permittivity_that_each_adds": [0.64, 0.09, 0.62, 1.13, 1.23, 0.03, 0.23, 0.0, 0.0, 0.0, 0.0, 0.0, 0.0, 0.0, 0.0, 0.0, 0.0, 0.0, 0.0, 0.0, 0.01, 0.0, 0.02, 0.0, 0.01], "other_optical_frequencies_cm-1": [36, 73, 118, 551, 588, 593, 596, 685, 687, 694, 762, 770, 778, 780, 794, 894, 948, 950, 960, 961, 968, 973, 988, 993, 994, 2530, 2540, 2574, 2595], "highest_polar_longitudinal_frequency_cm-1": 2587}, "ground_state": {"method": "r²SCAN", "program": "dft", "energy_above_hull_meV_per_atom": 2, "magnetic_order": "none"}, "notes_on_the_results": {"notes": ["Of the 4.01 that the ions add to the mean permittivity, 1.23 comes from the vibration at 70 cm⁻¹ (kinetic energy 62% B and 26% Rb), 1.13 from that at 67 cm⁻¹ (58% B and 37% Rb) and 0.64 from that at 37 cm⁻¹ (94% Rb). The polar vibrations' mean frequency, weighted by what each adds and taken over inverse squares, is 55 cm⁻¹.", "The lowest optical vibration's kinetic energy is 100% Rb, and the highest one's 91% H.", "The structure's symmetry forbids piezoelectricity."]}, "run_times": {"this_property": ["r²SCAN DFPT Γ-point phonons, permittivity and Born charges with their ground state (28 atoms, 32 k-points, further k-points of its own for the field's response): 37 s on 16 vCPUs (AMD EPYC)."]}}